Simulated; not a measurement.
{"formula": "Sr6Ag2S", "space_group": "P2_1/c", "property": "Bader charges", "method": {"name": "r²SCAN, with Bader's analysis of the density", "program": "our DFT code", "known_error": "In our tests on over 100 crystals, our DFT code's and VASP's mean charges of an element differed by 0.01 e in the median, and by about 0.3 e at most, in perchlorates, where our DFT code's match a calculation with all the electrons."}, "notes": ["Sites are numbered by element in the order of the structure's list, and are given only where an element's atoms differ by 0.05 e or more.", "A Bader charge is not an oxidation state: in a salt it's usually smaller, and in an alloy it also counts how the atoms share the space.", "Our own script averages the atoms' charges, and gives any maximum of the density on a bond between two like atoms of a non-metal or metalloid to those atoms.", "Electrons between the atoms, as in an electride, count as an atom's unless the density has a maximum there."], "values": {"mean_charges_e": {"Sr": 1.08, "Ag": -2.42, "S": -1.66}, "charges_of_unlike_sites_e": {"Sr1": 1.04, "Sr2": 1.08, "Sr3": 1.13}, "mean_basin_volumes_Å3": {"Sr": 30.3, "Ag": 66.4, "S": 36.3}}, "structure": {"cell": {"a": 7.516, "b": 8.387, "c": 13.285, "beta": 123.09}, "sites": [["Sr", "4e", 0.1013, 0.0417, 0.2468], ["Sr", "4e", 0.2319, 0.6859, 0.0686], ["Sr", "4e", 0.389, 0.1803, 0.0646], ["Ag", "4e", 0.306, 0.1098, 0.7594], ["S", "2a", 0, 0, 0]], "relaxed_in": "r²SCAN", "starting_structure": "a calculated one from the Alexandria database"}, "ground_state": {"method": "r²SCAN", "program": "our DFT code", "energy_above_hull_meV_per_atom": 59, "magnetic_order": "none"}, "run_times": {"this_property": ["Our DFT code, r²SCAN single point with Bader charges (18 atoms, 126 k-points): 52 s on 16 vCPUs (Intel Xeon)."]}}